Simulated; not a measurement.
{"molecule": "CH2OH", "what": "The cross section and rate for the ionisation of hydroxymethyl radical by electrons, with its polarisability, in the gas", "formula": "CH3O", "smiles": "[CH2]O", "about": "Each species is calculated as one molecule in vacuum, in its lowest form found. Molecules are chosen to fill series, and some have never been made.", "series": ["The ions of the methyl radicals CH2X, in the gas"], "method": {"structure": "The lowest form found of the neutral, a doublet, from starts that the learned potential OrbMol-v2 proposed. It was relaxed in ωB97X-D3(BJ), in PySCF.", "cross_section": "The binary-encounter-Bethe (BEB) model of Kim and Rudd (Phys. Rev. A 50, 3954), a formula with no fitted constant, on the binding and kinetic energies of Hartree–Fock orbitals from PySCF 2.15.1. Those are in def2-TZVP. The level with the largest share (100%) of the orbital that ωB97X-D3(BJ)'s ion lacks is moved to ωB97M-V's vertical ionisation energy, as is any that lies above that, and the others keep Hartree–Fock's energies, which are often too deep. The rates depend strongly on those levels, so they're rougher than the peak. It's the total over all the ions that a collision gives, but leaves out excitation followed by autoionisation. Orbitals of like energies are listed together.", "on_G₀W₀'s_levels": "The same sum, on ωB97X-D3(BJ)'s orbitals in that basis, with their binding energies from PySCF's G₀W₀ (density-fitted, by analytic continuation), and with no level moved. Each estimates a band of the photoelectron spectrum, without spin–orbit coupling, though beyond about 20 eV a real band often breaks up into satellites. Levels that DFT puts deeper than 40 eV only keep DFT's energies, and are marked so. A level's make-up is Löwdin's, in the free atoms' orbitals. Each spin has levels of its own, which only roughly stand for the ion's multiplets.", "dipole_and_polarisability": "ωB97M-V without its VV10 term, in PySCF, with all electrons in x2c-TZVPPall and diffuse functions. The polarisability is the electronic part alone, from the dipole in small static fields."}, "checks_against_measurements": ["On 13 measured peak cross sections of main-group molecules (etchants, CO2 and halides of Si, Ga, Ge and Sn), BEB on Hartree–Fock's levels is off by a mean of 1.54 Å² (20.6%), and it misses the limits that were set beforehand (20% in values, 50% in their differences, and 85% of those with the right sign). Its mean signed error is -9.8%, and its largest is 3.71 Å². Its differences between related molecules are 38% off, and 10 of the 11 that are clearly not zero have the right sign. On those 13, BEB on G₀W₀'s levels is off by 22.7%, and misses the limits too. On 7 more (alcohols, oxides of nitrogen and C2H2), which are too few to judge, the two are off by 12.5% and 20.6%, or 16.1% and 19.5% with a rough value for SiMe4.", "The rates, and the cross sections away from the peak, aren't checked.", "On 240 measured photoelectron bands up to 20 eV, of 50 small closed-shell molecules with no metal (matched in order), G₀W₀ is off by a mean of 0.24 eV (1.6%) and at most 1.0 eV, which passes the limit of 3% that was set beforehand. On 58 measured first bands of closed shells, many with heavy atoms, G₀W₀ is off by a mean of 0.15 eV (1.3%) and at most 0.5 eV, which passes the limit of 3% that was set beforehand. Radicals' aren't checked.", "On 16 measured polarisabilities (of hydrides, halides, three metallocenes and OsO4), ωB97M-V is off by a mean of 0.31 Å³ (3.6%), which passes the limit of 6% that was set beforehand, as do its trends. It had no case like this one, so this counts as unchecked."], "vertical_ionisation_energy_eV": {"ωB97M-V": 8.01, "PBE0-D3(BJ)": 8.21, "r²SCAN-D4": 8.24, "B2GP-PLYP-D3(BJ)": 8.04, "CCSD(T)": 7.99}, "Hartree–Fock_orbitals_[binding_eV,kinetic_eV,electrons]": [[9.2, 45.4, 1, "moved to the ionisation energy"], [13.9, 50.6, 1], [14.3, 48.6, 2], [16.5, 52.6, 1], [16.7, 44.2, 1], [17.1, 45.6, 1], [19.1, 42.2, 1], [19.6, 43.7, 1], [23.3, 43.9, 1], [25.1, 44.9, 1], [37.8, 70.4, 2], [306.5, 436.0, 2], [560.0, 794.4, 2]], "BEB_cross_section_Å²": {"10 eV": 0.179, "12 eV": 0.351, "15 eV": 0.616, "20 eV": 1.35, "30 eV": 2.73, "50 eV": 4.04, "70 eV": 4.44, "100 eV": 4.45, "200 eV": 3.7, "500 eV": 2.25, "1000 eV": 1.38}, "its_peak": {"eV": 85, "Å²": 4.49}, "BEB_rate_coefficient_for_Maxwellian_electrons_m³_per_s": {"kT = 2 eV": {"value": 1.9e-16, "with_the_methods'_highest_and_lowest_ionisation_energies": [1.6e-16, 1.9e-16]}, "kT = 3 eV": {"value": 1.1e-15, "with_the_methods'_highest_and_lowest_ionisation_energies": [9.7e-16, 1.1e-15]}, "kT = 5 eV": {"value": 5.7e-15, "with_the_methods'_highest_and_lowest_ionisation_energies": [5.4e-15, 5.8e-15]}, "kT = 10 eV": {"value": 2.8e-14, "with_the_methods'_highest_and_lowest_ionisation_energies": [2.8e-14, 2.8e-14]}}, "on_G₀W₀'s_levels": {"G₀W₀_levels_[binding_eV,kinetic_eV,electrons,make-up]": [[8.1, 46.1, 1, "71% C 2p, 25% O 2p"], [13.1, 51.6, 1, "60% O 2p"], [13.5, 51.5, 2, "59% O 2p"], [14.6, 53.1, 1, "71% O 2p, 25% C 2p"], [15.9, 43.1, 1, "37% O 2p, 36% C 2p"], [16.2, 43.6, 1, "37% C 2p, 37% O 2p"], [18.3, 43.4, 2, "38% O 2p, 28% C 2p"], [21.8, 46.0, 1, "34% C 2s, 32% O 2p"], [22.6, 46.3, 1, "38% C 2s, 28% H 1s"], [33.1, 71.1, 2, "64% O 2s"], [280.5, 435.6, 2, "100% C 1s", "DFT's"], [523.8, 793.8, 2, "100% O 1s", "DFT's"]], "BEB_cross_section_Å²": {"10 eV": 0.168, "12 eV": 0.336, "15 eV": 0.669, "20 eV": 1.55, "30 eV": 3.06, "50 eV": 4.44, "70 eV": 4.84, "100 eV": 4.83, "200 eV": 3.98, "500 eV": 2.41, "1000 eV": 1.48}, "its_peak": {"eV": 83, "Å²": 4.88}, "BEB_rate_coefficient_for_Maxwellian_electrons_m³_per_s": {"kT = 2 eV": 1.9e-16, "kT = 3 eV": 1.1e-15, "kT = 5 eV": 6.3e-15, "kT = 10 eV": 3.2e-14}, "agreement": "Its first level, at 8.08 eV, is 1% above ωB97M-V's vertical ionisation energy. Its peak is 9% above that on Hartree–Fock's levels, and its rate at kT = 3 eV is 5% above theirs."}, "in_ωB97M-V": {"dipole_moment_D": 1.49, "mean_polarisability_Å³": 3.19}, "atoms_in_ωB97X-D3(BJ)_Å": "C 0.000 0.000 0.000; O 1.227 -0.584 -0.118; H -0.146 0.996 -0.405; H -0.815 -0.708 0.059; H 1.895 0.097 -0.240", "run_times": ["ωB97X-D3(BJ) relaxations of a neutral species, with its vibrations, and its single points in four functionals and with spin–orbit coupling, and its ions at that structure, its Hartree–Fock orbitals and its dipole in small fields, in PySCF (5 atoms): 56 s on 4 vCPUs (AMD EPYC).", "ωB97X-D3(BJ) single points of a neutral and its cation, with the neutral's Hartree–Fock orbitals and G0W0 levels, in PySCF (5 atoms): 8 s on 4 vCPUs (AMD EPYC)."]}